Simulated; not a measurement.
{"formula": "Sr2PtAuP2", "space_group": "P-6m2", "property": "optical response and colour of a metal", "method": {"name": "r²SCAN", "program": "dft", "known_error": "In our tests on 21 metals, its reflectance near 633 nm missed the measured one by 4 percentage points in the median, but by 19 to 28 in copper, TiN and AuAl₂, and in an earlier test by 38 in VN."}, "notes": ["The spectrum is that of independent particles, without local fields or spin–orbit coupling. The free electrons' damping isn't calculated, but taken as 0.1 eV. The transitions between bands are smeared by 0.1 eV, and their lifetimes, which would smooth peaks and dips, are left out.", "A reflectance is a flat surface's at normal incidence, and the colour is that of its mirror reflection in daylight. They and ε are means over polarisations. The film is free-standing and has that mean ε, and the sunlight is AM1.5G. The sphere is far smaller than the wavelength, and a value for a range is a mean over photon energy. The dip is the lowest clear local minimum from 390 to 750 nm, and its place is only rough.", "The lowest plasmon is taken as the first energy at which ε₁ rises through zero with an ε₂ under 2, or under 5 if that zero is sharp. The strongest peak of energy loss can lie far higher. Over 8 eV ε₁ often grazes zero, so the plasmon can be many eV wide, and another zero could have counted. Its energy hasn't been tested against measurement."], "structure": {"cell": {"a": 4.2, "c": 8.86}, "sites": [["Sr", "2g", 0, 0, 0.2409], ["Pt", "1c", "1/3", "2/3", 0], ["Au", "1f", "2/3", "1/3", 0.5], ["P", "1d", "1/3", "2/3", 0.5], ["P", "1e", "2/3", "1/3", 0]], "relaxed_in": "r²SCAN", "starting_structure": "a calculated one from the Open Quantum Materials Database"}, "values": {"unscreened_plasma_energy_of_free_electrons_eV": 3.9, "least_unscreened_plasma_energy_over_polarisations_eV": 0.3, "polarisation_of_plasmon_and_onset": "across c", "lowest_plasmon_eV": 13.87, "interband_onset_eV": null, "reflectance_percent": {"450 nm": 33, "550 nm": 41, "633 nm": 34, "650 nm": 32}, "permittivity_at_633_nm": {"ε1": 4.4, "ε2": 7.6}, "dip_in_reflectance": {"wavelength_nm": 660, "reflectance_percent": 32}, "interband_ε2": {"0.5 eV": 0.5, "0.75 eV": 5.5, "1 eV": 9.0, "1.25 eV": 22, "1.5 eV": 15, "2 eV": 8.5, "3 eV": 6.0, "5 eV": 6.9}, "colour_CIELAB": {"L*": 69, "a*": -6, "b*": 7, "C*": 10}, "sunlight_absorbed_by_an_opaque_piece_percent": 56, "daylight_through_a_10_nm_film_percent": 45, "width_of_hyperbolic_range_eV": 0.43, "absorption_of_a_small_sphere_in_water_um2_per_um3": {"400 to 700 nm": 21, "700 to 1350 nm": 6.6}, "mean_interband_ε2_from_800_to_2500_nm": 12}, "ground_state": {"method": "r²SCAN", "program": "dft", "energy_above_hull_meV_per_atom": 11, "magnetic_order": "none"}, "notes_on_the_results": {"notes": ["The free electrons' plasma energy is 3.90 eV (4.8 across c and 0.3 along c). The plasmon is given for light polarised across c, where the crystal conducts best. That polarisation's ε₁ first rises through zero at 0.99 eV, but with an ε₂ of 15 that is too damped to count as a plasmon. The lowest zero that is sharp, or has little loss, is the plasmon at 13.87 eV.", "Up to 8 eV, the mean ε₂ of the transitions between bands has local peaks of 23 at 1.3 eV, 9.2 at 2.2 eV and 7.2 at 4.9 eV. For light polarised across c, the ε₂ of the transitions between bands is already over 1 at 0.3 eV, the lowest energy that is looked at, so no onset is given. A clear window, in which it stays under 1 just above the plasmon, is looked for only where the plasmon lies under 5 eV.", "At 633 nm, by axis, ε is 2.3 + 9.9i across c and 8.5 + 3.2i along c. Depending on the polarisation, it reflects 38% across c and 26% along c, a contrast of 12 points.", "Between 0.5 and 5 eV, a small sphere of it in water absorbs with its most prominent peak at 1.80 eV, where its cross-section for each volume is 21 μm² per μm³ and ε is −3.0 + 6.4i for the polarisation that absorbs most. By 5 eV that cross-section has risen further, to 49. The sphere's plasmon needs ε₁ near −3.5 and a small ε₂.", "From 0.3 eV, the lowest energy that is looked at, to 0.73 eV the crystal is hyperbolic: ε₁ is negative for one polarisation and positive for another, and in both larger in size than ε₂. The loss matters least at 0.52 eV, where ε is −60 + 16i across c and 9.9 + 0.11i along c. Its upper end is set by the negative ε₁, and just beyond it ε is −12 + 13i across c."]}, "run_times": {"this_property": ["r²SCAN single point with independent-particle optics (6 atoms, 500 k-points, 88 bands, k·p interpolation between the k-points): 56 s on 4 vCPUs (AMD EPYC)."]}}